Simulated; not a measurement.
{"formula": "Rb4Cd3SnCl12", "space_group": "Im-3m", "property": "Mössbauer parameters", "of": {"nucleus": "119Sn"}, "method": {"name": "r²SCAN+rVV10", "program": "dft", "known_error": "In our tests its isomer shifts missed 27 measured ones by 0.12 mm/s on average, and its splittings were typically a quarter off, and too large for tin(II)."}, "notes": ["The parameters are for atoms at rest. Velocities are for the γ ray of 23.87 keV.", "The isomer shift is against CaSnO₃ or SnO₂, from the density at the nucleus by a straight line that is fitted to the measured shifts of 27 sites. How well it ranks similar crystals hasn't been tested.", "The values leave out spin–orbit coupling.", "The remaining notes are on the crystal's structure and ground state.", "The gap of a halide in r²SCAN+rVV10 is typically 25 to 35% too narrow, by our tests."], "structure": {"cell": {"a": 10.511}, "sites": [["Rb", "8c", 0.25, 0.25, 0.25], ["Cd", "6b", 0, 0.5, 0.5], ["Sn", "2a", 0, 0, 0], ["Cl", "12d", 0.25, 0, 0.5], ["Cl", "12e", 0.2578, 0, 0]], "relaxed_in": "r²SCAN+rVV10", "starting_structure": "a calculated one from the Alexandria database"}, "values": {"sites": {"Sn": {"isomer_shift_mm_per_s": 4.24, "quadrupole_splitting_mm_per_s": 0}}}, "ground_state": {"method": "r²SCAN+rVV10", "program": "dft", "energy_above_hull_meV_per_atom": 35, "magnetic_order": "none"}, "notes_on_the_results": {"notes": ["By Löwdin's projections, Sn's valence shell holds 1.89 s and 1.40 p electrons. These counts move charge from anions to cations, so they compare only between sites with like neighbours, and to about 0.03 electron. In a few test crystals an s electron was worth about +3.6 mm/s of shift, and a p electron −0.4."]}, "run_times": {"this_property": ["r²SCAN+rVV10 single point with electric field gradients (20 atoms, 4×4×4 k-mesh): 29 s on 4 vCPUs (Intel Xeon).", "r²SCAN+rVV10 single point (20 atoms, 4×4×4 k-mesh): 38 s on 4 vCPUs (Intel Xeon).", "Together these used 4.5 vCPU-minutes."]}}